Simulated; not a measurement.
{"reaction": "Ti(NiPr2)(OMe)3 → TiH(OMe)3 + iPrN=CMe2", "what": "β-Hydride elimination from NiPr2 in (diisopropylamido)trimethoxotitanium, in the gas", "ligands": {"NiPr2": "diisopropylamido", "OMe": "methoxo"}, "about": "Each species is calculated as one uncharged molecule in vacuum, in its lowest form found, whatever its form in a real solid, liquid or vapour. Molecules are chosen to fill series, and some have never been made.", "series": ["β-Hydride elimination from NiPr2 in M(NiPr2)(OMe)3, in the gas", "β-Hydride elimination from X in Ti(OMe)3X, in the gas", "β-Hydride elimination from NiPr2 in Ti(NiPr2)Z3, in the gas"], "method": {"program": "The DFT code, in Gaussian basis sets, with all electrons and scalar relativity (X2C).", "structures": "Shapes, conformers and spins were searched with the learned potential OrbMol-v2. The lowest few of each spin were then relaxed in PBE0-D3(BJ), which also gave the harmonic vibrations. That used x2c-TZVPPall on C and H, and the energies' basis on other atoms.", "energies": "Single points on those structures, each with a search for lower electronic states, in x2c-TZVPPall (quadruple zeta from K on) with added diffuse functions, and with no counterpoise correction. Open shells are unrestricted, and so is a singlet where that lowers it. Each species has the spin that is lowest in ωB97M-V, which is the main method. ωB97M(2) is a double hybrid.", "CCSD(T)": "On restricted Hartree–Fock orbitals, in x2c-TZVPPall, plus MP2's change on going to x2c-QZVPPall with added diffuse functions. Hf to Hg instead have cc-pwCVTZ-PP and cc-pwCVQZ-PP, with core potentials. The valence is correlated, with any shells just under it, and the rest is frozen. It isn't extrapolated to a complete basis.", "thermal_terms": "An ideal gas at 1 bar, of rigid rotors with PBE0-D3(BJ)'s unscaled harmonic vibrations. The entropy of modes under about 100 cm⁻¹ is damped by Grimme's formula. Only one conformer counts, so entropies and free energies of floppy molecules are rough. All the methods share these terms, and the spin–orbit shift.", "charges_and_bond_orders": "Intrinsic charges and spin populations come from the DFT code's own form of intrinsic atomic orbitals, and bond orders are Wiberg–Mayer indices in similar orbitals.", "spin_orbit_coupling": "Only degenerate radicals' first-order lowering is counted, from their PBE0 orbitals, or for a free atom from the DFT code's built-in PBE atom."}, "check_against_measurements": "This kind of step is unchecked, as the check had no such case. On 16 measured enthalpies of reductive elimination (of H2, CH4, SiH4 or a halogen, mostly from groups 13 and 14), ωB97M-V is off by a mean of 11 kJ/mol (3.7%), and passes the marks that were set beforehand.", "check_of_the_search": "Of 139 random reactions that were searched again, with 2.5 times the effort and other random starts, 0 of 263 species and 2 of 32 saddles came out over 4 kJ/mol lower. The largest fall in a barrier was 41 kJ/mol (13%). The reaction enthalpies moved by a mean of 0.1 kJ/mol (0.04%). That leaves out 1 whose repeat hadn't ended.", "products_less_reactants": {"enthalpy_at_298_K_kJ_per_mol": {"ωB97M-V": 156.4, "PBE0-D3(BJ)": 169.5, "r²SCAN-D4": 167.8, "ωB97M(2)": 166.0, "CCSD(T)": 172.1}, "agreement": "The 5 values agree on its sign. They span 16 kJ/mol, or 10% of ωB97M-V's.", "its_parts_kJ_per_mol": {"ωB97M-V electronic energy": 173.9, "spin–orbit shift": 0.0, "PBE0-D3(BJ) zero-point energy": -18.2, "heating to 298 K": 0.7}, "PBE0-D3(BJ)_entropy_at_298_K_J_per_mol_K": 190, "ωB97M-V_Gibbs_energy_at_1_bar_kJ_per_mol": {"298 K": 100, "500 K": 59, "700 K": 19}, "D3(BJ)_dispersion's_part_of_PBE0's_value_kJ_per_mol": 31.9}, "barrier": {"path": "One step, in the reactant's spin, in which a hydrogen moves from the ligand's β carbon to the centre, through a four-membered ring. No other mechanism was searched, and one may be faster.", "search": "It's the lowest found in 48 tries with the learned potential OrbMol-v2, refined in PBE0-D3(BJ). Only the potential's own saddle, which lies close by, was followed downhill to both sides.", "check_against_measurements": "This reaction counts as unchecked, as the check had too few cases like it. A check on 9 measured activation energies (of β-hydride elimination from alkyls of B, Al and Ga, and of the decay of SiH4, Si2H6 and GeH4) missed its marks, as only 5 gave a saddle in PBE0. With ωB97M-V added for such saddles, 9 of the same cases give one, and ωB97M-V is off by a mean of 10 kJ/mol (6.3%), and most on Si2H6, whose saddle lies under its products. Its changes between like molecules are 83% off, and too few are clear for a verdict.", "from_the_separate_reactants_to_the_saddle_without_tunnelling": {"enthalpy_at_298_K_kJ_per_mol": {"ωB97M-V": 167.6, "PBE0-D3(BJ)": 176.1, "r²SCAN-D4": 167.6, "ωB97M(2)": 172.5, "CCSD(T)": 173.7}, "agreement": "The 5 values agree on its sign. They span 9 kJ/mol, or 5% of ωB97M-V's.", "its_parts_kJ_per_mol": {"ωB97M-V electronic energy": 182.6, "spin–orbit shift": 0.0, "PBE0-D3(BJ) zero-point energy": -12.1, "heating to 298 K": -2.8}, "PBE0-D3(BJ)_entropy_at_298_K_J_per_mol_K": -24, "ωB97M-V_Gibbs_energy_at_1_bar_kJ_per_mol": {"298 K": 175, "500 K": 177, "700 K": 178}, "D3(BJ)_dispersion's_part_of_PBE0's_value_kJ_per_mol": -0.3}, "saddle_in_PBE0-D3(BJ)": {"imaginary_wavenumber_cm⁻¹": 166, "breaking": [{"bond": "C–H", "length_Å": 1.955, "order": 0.15}, {"bond": "Ti–N", "length_Å": 2.325, "order": 0.3}], "forming": [{"bond": "Ti–H", "length_Å": 1.747, "order": 0.61}], "moving_hydrogen's_intrinsic_charge_e": -0.3, "centre's_intrinsic_charge_e": 1.38, "atoms_Å": "Ti 0.000 0.000 0.000; C -1.211 0.109 -2.944; C -0.218 1.099 -2.403; C -0.543 2.535 -2.694; N 0.940 0.639 -2.028; C 2.117 1.508 -1.940; C 2.505 2.031 -3.319; C 3.279 0.700 -1.385; H -1.077 0.081 -4.032; H -2.237 0.402 -2.730; H -1.021 -0.892 -2.560; H -1.187 1.071 -0.705; H -0.442 2.715 -3.768; H -1.578 2.735 -2.423; H 0.106 3.227 -2.160; H 1.923 2.353 -1.266; H 1.761 2.697 -3.751; H 2.651 1.191 -4.002; H 3.445 2.581 -3.253; H 3.047 0.292 -0.404; H 3.513 -0.124 -2.062; H 4.165 1.330 -1.293; C 1.484 1.403 2.181; O 1.216 0.992 0.879; H 1.553 2.495 2.224; H 2.438 0.989 2.523; H 0.698 1.078 2.870; C -2.418 0.115 1.892; O -1.238 -0.247 1.263; H -3.013 -0.775 2.123; H -3.013 0.777 1.255; H -2.211 0.638 2.832; C 1.197 -2.490 -1.260; O 0.350 -1.714 -0.482; H 0.675 -3.393 -1.594; H 2.079 -2.803 -0.689; H 1.537 -1.935 -2.142"}}, "rates": {"method": "Transition-state theory for this one path, with no tunnelling or recrossing. It's capped where the step or its reverse would outrun the collisions of hard spheres 5 Å across. It's the forward rate alone, in the high-pressure limit, so a small molecule at a reactor's pressure can be far slower, and a surface far faster. The rates aren't checked against measurements, and an error of 10 kJ/mol changes one 8-fold at 300 °C. The methods share their entropies, whose error can be tenfold too, and isn't in the spread.", "200 °C": {"log10_of_the_rate_per_s": {"ωB97M-V": -6.5, "PBE0-D3(BJ)": -7.4, "r²SCAN-D4": -6.5, "ωB97M(2)": -7.0, "CCSD(T)": -7.2}, "spread_across_methods_in_powers_of_ten": 0.9, "in_ωB97M-V": {"set_by": "the saddle", "ΔH_kJ_per_mol": 167, "log10_of_the_prefactor_of_exp(−ΔH/RT)_per_s": 12.0}}, "300 °C": {"log10_of_the_rate_per_s": {"ωB97M-V": -3.1, "PBE0-D3(BJ)": -3.8, "r²SCAN-D4": -3.1, "ωB97M(2)": -3.5, "CCSD(T)": -3.6}, "spread_across_methods_in_powers_of_ten": 0.8, "in_ωB97M-V": {"set_by": "the saddle", "ΔH_kJ_per_mol": 167, "log10_of_the_prefactor_of_exp(−ΔH/RT)_per_s": 12.2}}, "400 °C": {"log10_of_the_rate_per_s": {"ωB97M-V": -0.6, "PBE0-D3(BJ)": -1.3, "r²SCAN-D4": -0.6, "ωB97M(2)": -1.0, "CCSD(T)": -1.1}, "spread_across_methods_in_powers_of_ten": 0.7, "in_ωB97M-V": {"set_by": "the saddle", "ΔH_kJ_per_mol": 167, "log10_of_the_prefactor_of_exp(−ΔH/RT)_per_s": 12.3}}}, "species": [{"species": "Ti(NiPr2)(OMe)3", "name": "(diisopropylamido)trimethoxotitanium", "formula": "C9H23NO3Ti", "spin": "singlet", "starts_relaxed": {"by the learned potential": 48, "by DFT, until clearly higher": 2}, "in_PBE0-D3(BJ)": {"bonds_to_the_centre": [{"ligand": "NiPr2", "count": 1, "distances_Å": {"Ti–N": 1.883}, "bond_order": 1.01, "relaxed_force_constant_N_per_m": 325, "ligand's_intrinsic_charge_e": -0.28}, {"ligand": "OMe", "count": 1, "distances_Å": {"Ti–O": 1.79}, "bond_order": 0.98, "relaxed_force_constant_N_per_m": 344, "ligand's_intrinsic_charge_e": -0.37}, {"ligand": "OMe", "count": 2, "distances_Å": {"Ti–O": 1.801}, "bond_order": 0.93, "relaxed_force_constant_N_per_m": 326, "ligand's_intrinsic_charge_e": -0.4}], "angles_degrees": {"N–Ti–O": [108, 110], "O–Ti–O": [108, 112]}, "centre's_charge_e": {"intrinsic": 1.45, "Bader": 2.26}, "dipole_moment_D": 0.97, "highest_filled_level_eV": -6.1, "orbital_gap_eV": 5.57, "zero_point_energy_kJ_per_mol": 838.3, "entropy_at_298_K_J_per_mol_K": 651, "strongest_harmonic_infrared_bands_[cm⁻¹,km/mol]": [[624, 221], [1171, 261], [1195, 885], [1225, 254], [2995, 220]], "atoms_Å": "Ti 0.000 0.000 0.000; C -0.788 -0.156 -3.793; C -1.031 0.616 -2.500; C -1.741 1.940 -2.755; N 0.181 0.776 -1.706; C 1.275 1.537 -2.294; C 2.545 0.700 -2.367; C 1.522 2.840 -1.542; H -0.131 0.395 -4.469; H -1.730 -0.328 -4.319; H -0.327 -1.121 -3.582; H -1.717 0.001 -1.898; H -1.125 2.606 -3.363; H -2.681 1.780 -3.288; H -1.957 2.442 -1.810; H 0.991 1.798 -3.320; H 2.373 -0.212 -2.942; H 2.864 0.415 -1.362; H 3.357 1.258 -2.837; H 0.616 3.446 -1.508; H 1.828 2.627 -0.516; H 2.312 3.423 -2.022; C 1.956 1.022 2.130; O 1.429 0.473 0.968; H 2.685 1.800 1.880; H 2.466 0.254 2.719; H 1.172 1.472 2.749; C -2.890 0.302 0.927; O -1.535 0.554 0.761; H -3.093 -0.775 0.962; H -3.472 0.734 0.103; H -3.246 0.748 1.861; C 0.130 -2.866 -1.061; O -0.102 -1.788 -0.219; H -0.787 -3.155 -1.586; H 0.477 -3.730 -0.485; H 0.893 -2.630 -1.812"}}, {"species": "TiH(OMe)3", "name": "hydridotrimethoxotitanium", "formula": "C3H10O3Ti", "spin": "singlet", "starts_relaxed": {"by the learned potential": 32, "by DFT, until clearly higher": 1}, "in_PBE0-D3(BJ)": {"bonds_to_the_centre": [{"ligand": "H", "count": 1, "distances_Å": {"Ti–H": 1.7}, "bond_order": 0.84, "relaxed_force_constant_N_per_m": 171, "ligand's_intrinsic_charge_e": -0.31}, {"ligand": "OMe", "count": 3, "distances_Å": {"Ti–O": 1.771}, "bond_order": 1.03, "relaxed_force_constant_N_per_m": 388, "ligand's_intrinsic_charge_e": -0.34}], "angles_degrees": {"H–Ti–O": [105], "O–Ti–O": [114]}, "centre's_charge_e": {"intrinsic": 1.35, "Bader": 2.19}, "dipole_moment_D": 2.7, "highest_filled_level_eV": -7.74, "orbital_gap_eV": 7.01, "zero_point_energy_kJ_per_mol": 345.5, "entropy_at_298_K_J_per_mol_K": 454, "strongest_harmonic_infrared_bands_[cm⁻¹,km/mol]": [[696, 357], [1208, 1349], [1744, 318], [3015, 270], [3088, 175]], "atoms_Å": "Ti 0.000 0.000 0.000; H -0.875 -1.439 -0.230; C 0.208 0.537 3.047; O -0.182 0.360 1.725; H 0.088 1.584 3.340; H 1.255 0.252 3.191; H -0.414 -0.078 3.703; C -1.522 2.304 -1.411; O -0.788 1.175 -1.065; H -0.889 3.020 -1.943; H -2.351 2.022 -2.066; H -1.933 2.793 -0.522; C 2.817 -0.372 -1.242; O 1.656 -0.406 -0.479; H 2.678 0.231 -2.144; H 3.640 0.053 -0.660; H 3.095 -1.387 -1.541"}}, {"species": "iPrN=CMe2", "name": "N-isopropyl-2-propanimine", "formula": "C6H13N", "smiles": "CC(C)=NC(C)C", "spin": "singlet"}], "run_times": ["search over shapes, conformers and spins, with the learned potential OrbMol-v2, 3 runs (17 to 37 atoms): 51 to 819 s each on 4 vCPUs (AMD EPYC).", "PBE0-D3(BJ) relaxations and vibrations, in the DFT code (37 atoms): 638 s on 16 vCPUs (AMD EPYC).", "single points in four functionals, with PBE0's charges and bond orders, in the DFT code, 2 runs (37 atoms): 263 to 275 s each on 16 vCPUs (AMD EPYC).", "PBE0-D3(BJ) relaxations and vibrations, in the DFT code, 2 runs (17 to 20 atoms): 37 to 99 s each on 8 vCPUs (AMD EPYC).", "single points in four functionals, with PBE0's charges and bond orders, in the DFT code, 2 runs (17 to 20 atoms): 61 to 65 s each on 8 vCPUs (AMD EPYC).", "CCSD(T) in a triple-zeta basis, and MP2 in a quadruple-zeta one, in the DFT code (37 atoms): 92 s on one H200.", "CCSD(T) in a triple-zeta basis, and MP2 in a quadruple-zeta one, in the DFT code, 2 runs (17 to 20 atoms): 142 to 211 s each on 16 vCPUs (AMD EPYC).", "search for the saddle point, with the learned potential OrbMol-v2 (37 atoms): 1,655 s on 4 vCPUs (AMD EPYC).", "PBE0-D3(BJ) saddle search and vibrations, in the DFT code (37 atoms): 416 s on 16 vCPUs (AMD EPYC).", "CCSD(T) in a triple-zeta basis, and MP2 in a quadruple-zeta one, in the DFT code (37 atoms): 121 s on one H100."]}